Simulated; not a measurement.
{"formula": "Ti3IrGa2", "space_group": "C2/c", "property": "electric field gradients and quadrupole couplings", "method": {"name": "r²SCAN", "program": "dft", "known_error": "These runs use's own PAW data, which differ from the ground state's."}, "notes": ["The gradients are for atoms at rest. Vzz is the tensor's principal value of largest size. A coupling is the size of eQVzz/h, for the isotope's tabulated quadrupole moment Q (Stone, IAEA, INDC(NDS)-0833, 2021). A site's number counts its element's sites in the structure's order.", "Spin–orbit coupling is left out, which can move the gradients at and beside Ir. In our tests it moved some heavy elements' by next to nothing, and Bi's in Bi₂Se₃ by over half."], "caution": "Some of these results are doubtful; see the notes after them.", "structure": {"cell": {"a": 13.585, "b": 5.343, "c": 5.257, "beta": 104.65}, "sites": [["Ti", "4e", 0, 0.1394, 0.25], ["Ti", "8f", 0.1658, 0.3813, 0.5789], ["Ir", "4e", 0, 0.6335, 0.25], ["Ga", "8f", 0.1641, 0.1213, 0.036]], "relaxed_in": "r²SCAN", "starting_structure": "a calculated one from the Alexandria database"}, "values": {"sites": {"Ti1": {"Vzz_1e21_V_per_m2": 4.27, "asymmetry": 0.16, "isotope": "49Ti", "quadrupole_coupling_size_MHz": 25.5, "highest_NQR_line_MHz": 5.46}, "Ti2": {"Vzz_1e21_V_per_m2": 1.53, "asymmetry": 0.14, "isotope": "49Ti", "quadrupole_coupling_size_MHz": 9.14, "highest_NQR_line_MHz": 1.95}, "Ir": {"Vzz_1e21_V_per_m2": -4.96, "asymmetry": 0.34, "Vzz_axis": "at 35° to its shortest bond (to Ti)", "isotope": "191Ir", "quadrupole_coupling_size_MHz": 97.8, "highest_NQR_line_MHz": 49.9}, "Ga": {"Vzz_1e21_V_per_m2": 6.55, "asymmetry": 0.56, "isotope": "69Ga", "quadrupole_coupling_size_MHz": 27.1, "highest_NQR_line_MHz": 14.2}}}, "ground_state": {"method": "r²SCAN", "program": "dft", "energy_above_hull_meV_per_atom": 73, "magnetic_order": "none"}, "notes_on_the_results": {"notes": ["By Löwdin's projections in the DFT code, Ir's d orbitals hold 7.94 electrons, and dxy + dx²−y² − (dxz + dyz)/2 − dz² is −0.01, with z along the axis of Vzz. These counts move charge from anions to cations, so they compare only between sites with like neighbours, and to about 0.03 electron. A positive imbalance makes Vzz more positive, but uneven p orbitals, which aren't counted, often outweigh it.", "The gradient at Ir is less sure than the known error says.", "At Ti1, Ti2 and Ga, a coarser mesh of k-points may change the gradient by up to a quarter, or by 0.04 × 10²¹ V/m² where it is small."]}, "run_times": {"this_property": ["r²SCAN single point with electric field gradients (12 atoms, 1,080 k-points): 3.2 min on 4 vCPUs (Intel Xeon).", "r²SCAN single point with electric field gradients on a coarser k-mesh as a check (12 atoms, 480 k-points): 78 s on 4 vCPUs (Intel Xeon).", "r²SCAN single point (12 atoms, 480 k-points): 19 s on 16 vCPUs (AMD EPYC).", "Together these used 23 vCPU-minutes."]}}